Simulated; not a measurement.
{"formula": "C12H8O2S", "space_group": "P2_1", "property": "band gap under pressure", "method": {"name": "r²SCAN+rVV10, from cells of slightly less and more volume with the shape and atoms relaxed, at 0 K", "program": "dft", "known_error": "In our tests of r²SCAN on nine mostly stiff crystals without moments, the gap's dE/d ln V was on average 1.0 eV from the measured one and its dE/dP 7 meV per GPa, though a soft crystal's error per GPa can be many times that."}, "notes": ["Its molecules, chains or layers are only weakly bound to one another, so the modulus, and any slope per GPa, is rough.", "The remaining notes are on the crystal's structure and ground state.", "In a crystal of molecules, the gap in r²SCAN+rVV10 was typically 35 to 45% narrower than by G₀W₀ in our tests."], "values": {"gap_slope_with_pressure_meV_per_GPa": -186, "gap_slope_with_log_volume_eV": 1.89, "least_direct_gap_slope_with_log_volume_eV": 1.74, "hydrostatic_bulk_modulus_GPa": 10.2}, "structure": {"cell": {"a": 6.054, "b": 7.053, "c": 11.191, "beta": 91.05}, "sites": [["C", "2a", 0.0499, 0, 0.2009], ["C", "2a", 0.0764, 0.1322, 0.4752], ["C", "2a", 0.1272, 0.6877, 0.1337], ["C", "2a", 0.0833, 0.1971, 0.2476], ["C", "2a", 0.0873, 0.1726, 0.9145], ["C", "2a", 0.162, 0.4851, 0.8471], ["C", "2a", 0.1703, 0.2164, 0.3724], ["C", "2a", 0.1982, 0.8515, 0.1921], ["C", "2a", 0.1975, 0.1682, 0.5768], ["C", "2a", 0.2351, 0.3224, 0.906], ["C", "2a", 0.2738, 0.6672, 0.8302], ["C", "2a", 0.3609, 0.3144, 0.3987], ["H", "2a", 0.0745, 0.5499, 0.5262], ["H", "2a", 0.1652, 0.1219, 0.6668], ["H", "2a", 0.1387, 0.0429, 0.9588], ["H", "2a", 0.2415, 0.5704, 0.1241], ["H", "2a", 0.1926, 0.2734, 0.1877], ["H", "2a", 0.3647, 0.8638, 0.228], ["H", "2a", 0.3989, 0.314, 0.9464], ["H", "2a", 0.4671, 0.3876, 0.3376], ["O", "2a", 0.1357, 0.7838, 0.7676], ["O", "2a", 0.455, 0.7191, 0.8641], ["S", "2a", 0.4259, 0.3036, 0.5475]], "relaxed_in": "r²SCAN+rVV10", "starting_structure": "a measured one from the Crystallography Open Database"}, "ground_state": {"method": "r²SCAN+rVV10", "program": "dft", "energy_above_hull_meV_per_atom": 215, "band_gap_eV": 3.27, "magnetic_order": "none"}, "notes_on_the_results": {"notes": ["With 2% less and more volume (steps of 0.02 in ln V), and the shape and atoms relaxed, the pressure changes by +0.22 and −0.18 GPa, which is a bulk modulus of 10.2 GPa. Each 1% of volume changes a by 0.29%, b by 0.55% and c by 0.16%, and the angles too.", "The r²SCAN+rVV10 gap changes by −41 meV when squeezed and by +35 meV when stretched, so dE/d ln V is 1.89 eV and dE/dP is −186.4 meV per GPa.", "The least direct gap changes by −35 meV when squeezed and by +35 meV when stretched, so its dE/d ln V is 1.74 eV and its dE/dP is −171.5 meV per GPa.", "The remaining notes are on the crystal's structure and ground state.", "Its volume ends 6% smaller than in the measured structure from which it began. The calculation leaves out thermal and zero-point expansion."]}, "run_times": {"this_property": ["r²SCAN+rVV10 relaxation in a fixed cell, 9 runs (46 atoms, 80 k-points): from 18 s (1 step) to 1.8 min (9 steps) on 16 vCPUs, summing to 9.2 min.", "r²SCAN+rVV10 single point with band energies, 3 runs (46 atoms, 24 k-points): from 11 s (bands at 32 k-points) to 15 s (bands at 38 k-points) on 16 vCPUs (AMD EPYC), summing to 38 s.", "Together these used 2.6 vCPU-hours."]}}